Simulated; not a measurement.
{"step": "H in the O vacancy + H on a nearby anion → the vacancy + H₂, in a cell of charge +2", "site": "a vacancy of O", "place": "0.0 Å into the amorphous Al₂O₃ from interface 1, orthorhombic Hf₀.₅Zr₀.₅O₂(100) under amorphous Al₂O₃", "stack": "orthorhombic Hf₀.₅Zr₀.₅O₂(100) on amorphous Al₂O₃", "series": ["the reactions of one O vacancy (at O149, a vacancy of O) in a stack of orthorhombic Hf₀.₅Zr₀.₅O₂(100) on amorphous Al₂O₃, by the reagent"], "model": "The clean cell has 285 atoms and is 11.3 × 11.3 Å in the plane. It repeats 13 Å of orthorhombic Hf₀.₅Zr₀.₅O₂ and 11 Å of amorphous Al₂O₃, with no vacuum. The periodic stack has 13 Å of orthorhombic Hf₀.₅Zr₀.₅O₂(100), at its own lattice, and 11 Å of amorphous Al₂O₃, with two abrupt interfaces and no hydrogen. The crystal's longest axis is normal to the interfaces, so it is polarised along them, and not across them. The glass was melted and quenched between the crystal's faces, with springs to keep the crystal whole, on the learned potential NEP89, and then annealed on the learned potential PET-MAD, while a restraint kept the layers from polarising along the normal. This one was chosen from 8 that r²SCAN relaxed, by their energies, gaps, built-in fields and odd coordinations. It was made with Hf, of which Zr then replaced half, in an ordered pattern. r²SCAN aged it by keeping whichever of 322 local disturbances lowered it, and relaxed its atoms and its period. The disorder of so small a cell leaves a built-in field of about 0.3 V/nm in the orthorhombic Hf₀.₅Zr₀.₅O₂, in r²SCAN. It is one model of many possible local structures.", "method": "Plane-wave PAW DFT in our DFT code, with waves that fade out about a cutoff of 510 eV and end at 561, the one k-point (¼, ¼, ¼) and 0.01 eV of Gaussian smearing. A model of springs sketched routes for this step, with its possible partners and the sides from which they meet. A learned potential followed those, and proposed 3 routes. The meta-GGA r²SCAN took a single point at each one's top, and relaxed the ends of each, with all atoms free in a fixed lattice. It ran a climbing-image nudged elastic band of five inner images on 2 of them, and the one with about the lowest top is given, with a preference for the named bonds and for low ends. The screened hybrid HSE06 then relaxed that route's ends and band again. The values in the double range-separated hybrid HISS are single points on HSE06's structures. A charge's periodic images are removed by this study's own solution of Komsa and Pasquarello's model for layered dielectrics. A band edge is the bulk's in the same functional, lined up by the potential in its layer. Every functional's start, top and end were solved with a search for lower electronic states. This is one step at one site of one model, and another mechanism can be lower. The energies have no vibrations, tunnelling or temperature.", "known_errors": "Against 10 measured activation energies of H₂'s reaction with dangling bonds and of the H's loss, with zero-point terms, HSE06 was 0.35 eV off on average (16% of their size). That missed our marks, but beat predicting no change between like cases. The others' mean misses were: HISS 0.36 eV (17%), r²SCAN 0.39 eV (18%). At the Si and Ge of a channel, its barriers counted from H₂ in the gas were on average 0.33 eV too low (21%), and its energies to free an H atom 0.48 eV too high (18%). Some of the measured barriers count from H₂ dissolved in the oxide, which could move that first error by 0.1 eV (6%) either way. Those are all in Si, SiGe, SiC or SiO₂, and no other material's, passivant's or step's energy was checked. In 162 cases drawn at random, a wider search from another seed found a top over 0.1 eV lower in r²SCAN for 11, by up to 1.05 eV (65% of its barrier). In 124 cases, VASP's r²SCAN barrier on the same structures differed by 0.01 eV on average (0.9%).", "notes": ["The two paths differ in whether Hf49–H286 and Hf49–H287 change, so some of the functionals' spread may come from that."], "conventions": "The reaction energy is the end's less the start's. Each is this route's own local minimum, with the reactants or the products side by side, and their lowest form can lie well under it. Atoms keep their numbers in the clean stack, but for added ones and the site's own H, which follow those, and z runs across the layers. Each near atom is given in one periodic image, so a bond may cross the cell's edge. An IAO charge is an atom's charge in our DFT code's intrinsic atomic orbitals. This thin cell's gap is wider than the bulk's, so it can hold a carrier on atoms that it would leave in a thick layer.", "bonds_in_HSE06": {"broken": ["Al200–O254", "O253–H287"], "formed": ["Al200–O253", "H286–H287"]}, "barrier_eV": {"HSE06": 1.15, "HISS": 1.25, "r²SCAN": 1.02}, "reverse_barrier_eV": {"HSE06": 0.16, "HISS": 0.22, "r²SCAN": 0.15}, "reaction_energy_eV": {"HSE06": 0.98, "HISS": 1.03, "r²SCAN": 0.87}, "agreement_of_the_functionals": {"spread_of_the_barrier": "0.23 eV, or 20% of HSE06's barrier", "all_give_the_reaction_energy_one_sign": true}, "paths": {"HSE06": {"distance_along_it_angstrom": [0.0, 0.61, 1.27, 1.84, 2.43, 3.11, 3.74], "uncorrected_energy_eV": [0.0, 0.21, 0.49, 0.74, 1.15, 1.03, 0.99], "lengths_angstrom": {"Zr42–H286": [2.17, 2.18, 2.21, 2.21, 2.22, 2.33, 2.29], "Hf49–H286": [1.99, 2.0, 2.07, 2.15, 2.63, 2.54, 2.38], "Al180–H286": [2.66, 2.66, 2.65, 2.61, 2.51, 2.72, 2.85], "Al200–O253": [2.79, 2.74, 2.56, 2.09, 1.91, 1.85, 1.83], "Al200–O254": [1.84, 1.86, 1.93, 2.45, 2.74, 2.87, 2.88], "O253–H287": [0.97, 0.96, 0.96, 0.98, 1.32, 1.92, 2.34], "H286–H287": [2.86, 2.36, 1.75, 1.52, 0.93, 0.76, 0.77]}}, "r²SCAN": {"distance_along_it_angstrom": [0.0, 0.58, 1.24, 1.85, 2.37, 2.99, 3.67], "uncorrected_energy_eV": [0.0, 0.18, 0.47, 0.72, 1.02, 0.91, 0.88], "lengths_angstrom": {"Hf49–H286": [1.99, 2.0, 2.07, 2.17, 2.57, 2.54, 2.38], "Hf49–H287": [4.69, 4.27, 3.7, 3.5, 3.33, 3.0, 2.38], "Al180–H286": [2.67, 2.67, 2.66, 2.6, 2.5, 2.69, 2.87], "Al200–O253": [2.78, 2.74, 2.56, 2.07, 1.92, 1.85, 1.84], "Al200–O254": [1.84, 1.86, 1.93, 2.48, 2.73, 2.85, 2.87], "O253–H287": [0.97, 0.96, 0.97, 1.0, 1.31, 1.87, 2.34], "H286–H287": [2.86, 2.38, 1.76, 1.48, 0.93, 0.77, 0.76]}}}, "hydrogen's_vibrations_in_r²SCAN": {"moving_atoms_with_all_others_held": ["H286", "H287"], "harmonic_modes_per_cm": {"start": [661, 871, 1014, 1116, 1372, 3357], "top": ["203i", 593, 901, 1263, 1585, 1934], "end": [406, 535, 811, 886, 1066, 3982]}, "zero_point_energy_to_add_eV": {"barrier": {"H": -0.131, "D": -0.093}, "reverse_barrier": {"H": -0.087, "D": -0.062}, "reaction_energy": {"H": -0.044, "D": -0.031}}}, "rates": {"about": "Estimates as (kT/h) exp(−barrier/kT), with any zero-point term above, and with no entropy or tunnelling. They are for atoms that already lie as at that end, so the supply of a reactant isn't in them. A barrier under 0.15 eV has none, nor has a path with no top between its ends, or an end that is held or that lies over a dip. The isotope ratio is from the harmonic partition functions of the modes above. An error of 0.1 eV is a factor of 18 at 125 °C, and of 6 at 400 °C.", "forward at 125 °C": {"log10_per_second": {"HSE06": 0.0, "HISS": -1.2, "r²SCAN": 1.7}, "spread_in_decades": 2.9, "rate_over_that_with_D_for_every_moving_H": 3.2}, "forward at 400 °C": {"log10_per_second": {"HSE06": 5.5, "HISS": 4.8, "r²SCAN": 6.5}, "spread_in_decades": 1.7, "rate_over_that_with_D_for_every_moving_H": 2.2}}, "electrons_in_HSE06": {"gap of orthorhombic Hf₀.₅Zr₀.₅O₂, eV": 5.57, "start": {"iao_charges": {"H286": -0.29, "H287": 0.37, "Al161": 1.33, "Hf49": 1.54, "Al180": 1.23, "Zr42": 1.58, "O253": -0.77}, "localised orbitals over the valence edge of orthorhombic Hf₀.₅Zr₀.₅O₂": [{"eV": 5.42, "spin": "both", "filling": 0.0, "largest_shares": {"Zr42": 0.15, "Zr44": 0.09, "Zr33": 0.09, "Zr31": 0.04}}]}, "top": {"iao_charges": {"H286": -0.19, "H287": 0.21, "Al161": 1.33, "Hf49": 1.62, "Al180": 1.23, "Zr42": 1.56, "O253": -0.81}, "localised orbitals over the valence edge of orthorhombic Hf₀.₅Zr₀.₅O₂": [{"eV": 5.1, "spin": "both", "filling": 0.0, "largest_shares": {"Hf49": 0.2, "Zr42": 0.17, "H286": 0.09, "O107": 0.06}}]}, "end": {"iao_charges": {"H286": 0.06, "H287": 0.04, "Al161": 1.34, "Hf49": 1.6, "Al180": 1.21, "Zr42": 1.58, "O253": -0.87}, "localised orbitals over the valence edge of orthorhombic Hf₀.₅Zr₀.₅O₂": [{"eV": 5.32, "spin": "both", "filling": 0.0, "largest_shares": {"Hf49": 0.13, "Zr44": 0.1, "Zr42": 0.1, "Zr33": 0.09}}]}}, "ends_in_HSE06": {"start": [{"atom": "H286", "bonds_angstrom": {"Hf49": 1.991, "Zr42": 2.173}, "bond_angles_degrees": [114.7]}, {"atom": "H287", "bonds_angstrom": {"O253": 0.97}}, {"atom": "Al161", "bonds_angstrom": {"O238": 1.741, "O141": 1.784, "O271": 1.789, "O211": 1.817}, "bond_angles_degrees": [87.7, 100.4, 102.3, 107.0, 111.4, 137.0]}, {"atom": "Hf49", "bonds_angstrom": {"H286": 1.991, "O115": 2.046, "O125": 2.05, "O141": 2.087, "O107": 2.221, "O139": 2.28, "O265": 2.302}}, {"atom": "Al180", "bonds_angstrom": {"O253": 1.785, "O265": 1.801, "O211": 1.814, "O237": 1.829, "O137": 1.832}}, {"atom": "Zr42", "bonds_angstrom": {"O131": 2.057, "O94": 2.067, "O130": 2.081, "H286": 2.173, "O114": 2.174, "O227": 2.18, "O107": 2.226}}, {"atom": "O253", "bonds_angstrom": {"H287": 0.97, "Al180": 1.785, "Hf47": 2.155}, "bond_angles_degrees": [102.7, 115.9, 141.2]}], "end": [{"atom": "H286", "bonds_angstrom": {"H287": 0.765, "Zr42": 2.293, "Hf49": 2.382}, "bond_angles_degrees": [80.9, 82.9, 108.1]}, {"atom": "H287", "bonds_angstrom": {"H286": 0.765}}, {"atom": "Al161", "bonds_angstrom": {"O238": 1.73, "O141": 1.797, "O271": 1.799, "O211": 1.806}, "bond_angles_degrees": [86.9, 101.9, 106.6, 107.3, 112.7, 131.4]}, {"atom": "Hf49", "bonds_angstrom": {"O125": 1.983, "O115": 2.014, "O141": 2.09, "O139": 2.114, "O107": 2.238, "O265": 2.357, "H286": 2.382}}, {"atom": "Al180", "bonds_angstrom": {"O253": 1.809, "O211": 1.817, "O237": 1.822, "O137": 1.844, "O265": 1.846}}, {"atom": "Zr42", "bonds_angstrom": {"O94": 1.992, "O130": 2.062, "O131": 2.092, "O227": 2.14, "O114": 2.155, "O107": 2.254, "H286": 2.293}}, {"atom": "O253", "bonds_angstrom": {"Al180": 1.809, "Al200": 1.835, "Hf47": 2.134}, "bond_angles_degrees": [99.1, 101.6, 159.2]}]}, "near_atoms_in_HSE06_angstrom": {"start": {"H287": [1.02, -0.4, 1.09], "H286": [-1.15, 0.54, -0.53], "O253": [0.8, -1.06, 0.42], "Al180": [-0.79, -1.85, 0.59], "O130": [0.44, -0.42, -2.35], "Zr42": [0.29, 1.57, -1.79], "Al200": [3.05, 0.57, 0.58], "O211": [-1.1, -0.91, 2.11], "O283": [1.63, 1.09, 1.75], "O227": [2.21, 1.46, -0.77], "Al157": [0.21, 2.24, 1.43], "O131": [-0.2, 2.78, -0.19], "O265": [-2.46, -1.56, -0.02], "O137": [-0.4, -2.62, -1.02], "Hf47": [1.54, -1.89, -1.43], "Al161": [-2.2, 0.51, 1.82], "O271": [-1.17, 1.85, 2.4], "O107": [-1.56, 1.04, -2.91], "Hf49": [-2.94, 0.25, -1.36], "O141": [-3.31, 1.05, 0.53], "O261": [3.27, -1.15, -0.21], "O237": [-0.39, -3.41, 1.45], "O115": [-2.78, -1.24, -2.75], "O94": [1.46, 1.88, -3.46], "Al192": [1.4, -3.69, 1.39], "O114": [-0.47, 3.4, -2.69], "O238": [-3.07, 0.62, 3.32], "O139": [-4.84, -0.72, -0.56], "Al189": [-1.92, 1.71, 4.15], "O254": [4.69, 1.06, -0.12], "O146": [-4.52, -0.9, 1.93], "O125": [-4.23, 1.61, -2.18], "Al175": [-4.04, -0.75, 3.65]}, "top, those over 0.1 Å from the start": {"H287": [0.0, 0.0, 0.0], "H286": [-0.73, 0.52, -0.21], "O253": [0.9, -0.91, 0.34], "Al200": [2.41, 0.22, 0.66], "O283": [1.46, 1.19, 1.85], "O227": [2.18, 1.38, -0.71], "Al157": [0.1, 2.31, 1.45], "O271": [-1.27, 1.89, 2.42], "O107": [-1.56, 1.03, -2.79], "Hf49": [-3.05, 0.21, -1.42], "O141": [-3.23, 1.01, 0.48], "O139": [-4.77, -0.78, -0.62], "O254": [4.86, 1.01, -0.3]}, "end, those over 0.1 Å from the start": {"H287": [-0.89, 0.15, -0.55], "H286": [-1.12, 0.84, -0.3], "O253": [0.94, -0.99, 0.36], "Al180": [-0.65, -1.82, 0.6], "Zr42": [0.4, 1.59, -1.85], "Al200": [2.33, 0.17, 0.67], "O283": [1.44, 1.17, 1.87], "O227": [2.19, 1.36, -0.71], "Al157": [0.09, 2.29, 1.49], "O131": [-0.29, 2.65, -0.19], "O265": [-2.35, -1.55, -0.06], "Al161": [-2.27, 0.46, 1.89], "O271": [-1.31, 1.89, 2.43], "Hf49": [-3.1, 0.2, -1.45], "O141": [-3.23, 1.0, 0.47], "O261": [3.3, -1.25, -0.27], "O139": [-4.77, -0.79, -0.62], "O254": [4.89, 1.02, -0.32]}}, "other_routes_in_r²SCAN": ["Its top lies 0.01 eV under the given one's."], "run_times": ["r²SCAN relaxation in our DFT code (285 atoms): 179 s on 16 vCPUs (AMD EPYC).", "r²SCAN single point with a search for lower states in our DFT code, 4 runs (285 to 286 atoms): 318 to 423 s each on 16 vCPUs (AMD EPYC, Intel Xeon).", "sketches of the reaction's routes from a model of springs: 6 s on 2 vCPUs (AMD EPYC).", "searches for saddles and their ends with a learned potential, and not DFT (286 atoms): 37 s on one shared H100.", "r²SCAN single point in our DFT code, 3 runs (286 atoms): 83 to 125 s each on 16 vCPUs (Intel Xeon).", "r²SCAN relaxation of a reaction's end in our DFT code, 6 runs (286 atoms): 102 to 470 s each on 16 vCPUs (AMD EPYC, AMD EPYC 9755, AMD EPYC 9R45, Intel Xeon, Intel Xeon 6975P-C).", "r²SCAN elastic band in our DFT code, 2 runs (286 atoms): 1,862 to 2,442 s each on 16 vCPUs (AMD EPYC 9755, Intel Xeon).", "HSE06 relaxation in our DFT code (285 atoms): 685 s on 16 vCPUs (AMD EPYC).", "HSE06 single point with a search for lower states in our DFT code (285 atoms): 51 s on one H200.", "HSE06 relaxation of a reaction's end in our DFT code, 2 runs (286 atoms): 556 to 2,561 s each on 16 vCPUs (AMD EPYC, Intel Xeon).", "HSE06 elastic band in our DFT code (286 atoms): 4,066 s on 32 vCPUs (AMD EPYC).", "HSE06 single point with a search for lower states in our DFT code, 3 runs (286 atoms): 1,243 to 1,977 s each on 32 vCPUs (AMD EPYC, Intel Xeon).", "HISS single point with a search for lower states in our DFT code, 3 runs (286 atoms): 1,050 to 2,781 s each on 32 vCPUs (AMD EPYC, Intel Xeon).", "HISS single point with a search for lower states in our DFT code (285 atoms): 72 s on one H200.", "r²SCAN displacements of hydrogen in our DFT code, 3 runs (286 atoms): 557 to 1,301 s each on 16 vCPUs (AMD EPYC, Intel Xeon)."]}